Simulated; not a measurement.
{"formula": "VO(AsO4)", "space_group": "P2_1/c", "property": "spin–orbit splittings at the band edges", "method": {"name": "r²SCAN with spin–orbit coupling", "program": "dft", "known_error": "In our tests on 11 semiconductors with no atom heavier than tellurium, r²SCAN's split-off energies were typically 5% under the measured ones (in Carrier and Wei, arXiv:cond-mat/0403409), while its gaps are usually too narrow, and its spin splittings have had only one test against measurement (Sakano et al., arXiv:1205.3005)."}, "notes": ["The bands, and so the gap, were made self-consistent with spin–orbit coupling, with no atom moved.", "The crystal has an inversion, which with time reversal keeps every level twofold, so no band's spins are split.", "Coordinates of k are in the reciprocal axes of the conventional cell.", "The remaining notes are on the crystal's structure and ground state.", "The crystal lies 7 meV per atom above another structure of this formula, one built by analogy with a form of VPO₅, in space group Cc.", "A real form can lie above another if it is made at high pressure or temperature. DFT can also misrank two forms, as r²SCAN puts rutile above anatase, and hcp Co above bcc.", "In our tests on thirteen oxides of pentavalent V, the gap in r²SCAN was from 13% narrower than the measured one to 30% wider, and more often wider."], "values": {"r²SCAN_gap_without_the_coupling_eV": 2.64, "r²SCAN_gap_with_the_coupling_eV": 2.64, "valence_top_at": "near k = (0.22, 0, −0.04)", "conduction_bottom_at": "zone-boundary point k = (0.5, 0, 0)", "valence_spin_splitting_meV": 0, "valence_spin_splitting_coefficient_α_eV_Å": 0, "conduction_spin_splitting_meV": 0, "conduction_spin_splitting_coefficient_α_eV_Å": 0}, "structure": {"cell": {"a": 6.329, "b": 8.477, "c": 8.95, "beta": 134.82}, "sites": [["V", "4e", 0.1228, 0.1769, 0.157], ["As", "4e", 0.3781, 0.7478, 0.8434], ["O", "4e", 0.1099, 0.14, 0.6408], ["O", "4e", 0.128, 0.6211, 0.64], ["O", "4e", 0.2163, 0.6344, 0.3905], ["O", "4e", 0.3514, 0.1388, 0.4414], ["O", "4e", 0.4638, 0.1358, 0.2084]], "relaxed_in": "r²SCAN", "starting_structure": "a measured one from the Crystallography Open Database"}, "ground_state": {"method": "r²SCAN", "program": "dft", "energy_above_hull_meV_per_atom": 7, "magnetic_order": "none"}, "notes_on_the_results": {"notes": ["Without the coupling, neither edge is a threefold level that lies clear of the other bands, so no split-off energy is given."]}, "run_times": {"this_property": ["r²SCAN+SOC single point with band energies (28 atoms, 36 k-points, with a search for the band edges over many further k-points): 26 s on 16 vCPUs (AMD EPYC)."]}}